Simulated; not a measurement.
{"film": "amorphous In–Nb oxide (In:Nb = 5:1)", "defect": "an oxygen vacancy", "series": "Oxygen vacancies in amorphous In–Nb oxide (In:Nb = 5:1), from site to site", "method": "Plane-wave PAW DFT in our DFT code, at the one k-point (¼, ¼, ¼) and at the film's own fixed lattice. r²SCAN found the structures, with the middle of a smooth cutoff at 330 eV in the searches and then at 540 eV. HSE06, DD-PBE0 and HISS are single points at those structures, at 510 eV. DD-PBE0 has 1/ε∞ = 0.242 of exact exchange, by the film's calculated ε∞, and HISS is a double range-separated hybrid. An even number of electrons was relaxed without spin, and then tested for a lower magnetic state in r²SCAN, but in the hybrids' single points only at saddles with a narrow gap, and where Nb has about a fifth or more of r²SCAN's highest filled level. \"HSE06, relaxed\" is no single point, but has each structure converged again in HSE06. At each charge DFT relaxed starting structures about the site, and for a full shell that stayed there a learned potential proposed more. The lowest form at the site was taken, which needn't be the lowest in the cell. Where hops were searched, it then settled, step by step, into any lower minimum that it reaches with its electrons kept, either over less than 0.2 eV or, if that minimum is no hop away, by a way no higher than its lowest hop. Values are for the settled form unless they say otherwise. No search was made for single electrons on one or two Nb ions, which r²SCAN may not hold. A vacancy lies at that O site of the perfect film which is left over when all O are matched to those by the least movement, so it can move while trapped electrons stay on some of the same metals. An ionised one often settles at another site, and its main level then includes that move. Annealing, which wasn't done, would let an ionised one find lower sites and the glass close up further about it, and so raise its levels. Where no other start held two electrons, some moved metals or an O by 1 to 3 Å to make room for them, and how fast such a form arises is unknown. A formation energy has the Fermi level at the conduction edge, counts O from ½O₂ and H from ½H₂ at rest, and has Kumagai and Oba's correction for a charge's images. A level (q/q′) is the Fermi level at which those charges tie. Levels are counted from the same method's conduction edge in the perfect cell, with its atoms at rest, so a negative one is in the gap and a positive one in the band. That edge is at Γ, from a 2×2×2 mesh. Electrons that spread over more than a quarter of the atoms are the band's, and give no value. Atoms' shares and charges, lengths and harmonic wavenumbers are r²SCAN's. A free energy adds the ideal gas and three modes for each atom that comes or goes, and no other change in the film's vibrations or edges. To see whether the glass itself had relaxed, each full shell's form was undone, with any missing O put back in the best of up to 25 holes. A form one hop away wasn't, and may include such a gain. It's the end of one of the lowest few hops, and others may end lower. A metal counts as bonded to O and to H within 2.65 and 2.45 Å for In and 2.65 and 2.35 Å for Nb. A bond to O is broken or made if it passes that by 0.15 Å on both sides. Coordinates are in Å from the O, the vacant site, the H or the middle of two H.", "film's_making": "The film is modelled by 6 cubic and periodic cells of 160 atoms, with no surface and no hydrogen of their own. They're fully oxidised (In at +3, Nb at +5), so no cation dopes them, and they have no carriers. A learned potential cooled each from a melt, at 30 K/ps from 1,900 to 700 K, at no pressure. Its cations began mixed at random, and cells so small can't show whether they would separate. r²SCAN relaxed the cells to zero pressure, though a cube keeps a shear stress, mostly of 1 to 2 GPa, and aged them: it put a vacancy (neutral, and +2) or a proton at each O, or a hydride beside each metal atom, relaxed, undid that and relaxed again, and kept forms that were over 0.04 eV lower with no O–O or metal–metal bond. A wider search can still find lower ones. A sputtered or ALD film isn't made so, and its structure may differ.", "known_errors": "A random sample of defects was repeated, across some tens of amorphous oxides of In or Sn with various other cations. At the same structures, 34 r²SCAN levels differed in VASP by 0.03 eV, and 70 formation energies by 0.05 (root mean squares; 2 and 4% of the gap). From each method's conduction edge, 136 levels lay on average 0.53 eV higher in r²SCAN than in the RPA with G₀W₀'s edge, and 0.38 higher in HSE06 (20 and 14% of G₀W₀'s gap). DD-PBE0's and HISS's differed from the RPA's by 2 and 4% of it (root mean squares), though their gaps are 19 and 23% wider. None of those was a one-electron level, or that of a hydroxyl's own search. The following tests are of the same methods in amorphous In–Ga–Zn oxides, and not in this film. At 34 sites r²SCAN's search was repeated with twice the effort and another seed. Of their 60 forms, 49 kept their energy within 0.05 eV. Seven came out lower, by up to 0.4 eV (about 30% of r²SCAN's gap), and four higher, by up to 0.75. Forms in five compositions were relaxed again in cells eight times as large, in r²SCAN at the lower cutoff and with no new search. Some bare vacancies then gave their electrons to the band, and fell by 0.4 to 1.5 eV (30% of r²SCAN's gap or more), so the small cell can hold forms that a film wouldn't. They were all three neutral ones whose filled level lay within 0.3 eV of the conduction edge, three of 13 from there to 0.7, and seven of nine at +1 within 0.6, but none of 13 deeper forms. With electrons kept at the defect, 39 levels moved by 0.05 eV (root mean square; 4% of that gap), and 81 formation energies by 0.06, but 20 others, in which more than five atoms move over 0.5 Å, by 0.18 (15%). Where the ionised vacancy barely stays at its site, how far it settles depends on the search. ", "lab_check": "Nothing that this method gives for defects in this film has been checked against measurements. Against six measured amorphous oxides with Sn or Mg, HSE06's gaps were on average 31% too narrow, and HISS's and DD-PBE0's 12 and 15% off (root mean squares). What follows is of the same method in oxides of In, Ga and Zn alone. We found no measured thermodynamic level or formation energy of this defect in an amorphous film, so those and their trends with composition are unchecked. In crystalline ZnO, each method makes the vacancy deep, with no stable +1 charge, as is observed. Its filled level's depth there was 32% (1.0 eV) less than its absorption peak's energy in HSE06, which misses our bar of 0.8 eV, and 9 to 11% less in DD-PBE0 and HISS. With no bar set, 53 neutral vacancies' filled levels in amorphous InGaZnO₄ were compared with the mean optical depths of states in two sorts of transistor, which were put down to vacancies only by comparison with DFT. On average HSE06's were 17 and 31% too shallow, DD-PBE0's 36 and 13% too deep, and HISS's within 15%. HSE06's gap of amorphous InGaZnO₄ is 21% under measured ones, and DD-PBE0's and HISS's are 8 to 9% over.", "cell": {"atoms": "In50 Nb10 O100", "side_Å": 12.84, "film's_density_g/cm³": 6.45}, "site": "cell 2, site 123 (In2Nb), an O that was chosen at random, apart from its cell's others", "that_O_in_the_perfect_film": {"its_metals_(and_how_many_O_each_has)": "Nb at 1.92 Å (6 O), In at 2.19 Å (6 O), In at 2.27 Å (6 O)", "Bader_charge_e": -1.22, "electron's_potential_energy_over_the_mean_at_O_eV": -0.44, "atoms_within_3.5_Å_xyz": "O 0.00 0.00 0.00; Nb 1.88 0.14 0.31; In -1.69 1.39 -0.19; In -1.08 -1.99 0.03; O 2.04 -1.57 1.22; O 1.91 1.33 1.65; O -2.68 -0.81 -0.79; O -0.53 -1.97 -2.13; O -1.52 1.24 -2.28; O 2.39 -1.33 -1.37; O 2.54 1.53 -0.99; O -0.59 -2.29 2.08; O -0.03 0.28 3.19; O -0.59 3.33 -0.03; O -1.79 2.15 2.00"}, "cell's_gap_eV": {"r²SCAN": 1.8, "HSE06": 2.79, "DD-PBE0": 3.42, "HISS": 3.69, "HSE06, relaxed": 2.84}, "calculated_static_permittivity_in_the_correction": 19.2, "charges": [{"charge": "+2", "starting_structures": "30, of which 5 went to another place or bonding", "film's_change": {"furthest_move": "O by 1.48 Å", "move_over_0.5_Å": "6 O, 3 In and 1 Nb", "bonds_broken": "4 In–O and 1 Nb–O", "bonds_made": "6 In–O"}, "atoms_within_3.5_Å_xyz": "In -2.00 1.48 -0.22; O 1.79 -1.53 1.07; Nb 2.64 0.05 0.41; O -0.45 -1.90 -1.92; O -2.57 -0.73 -0.66; O 2.01 1.20 1.65; In -1.36 -2.52 -0.03; O -0.89 -1.95 1.91; O -1.47 1.35 -2.19; O 2.51 -1.21 -1.34; O -0.09 0.44 3.17; O -0.62 3.31 0.00; O 2.88 1.50 -0.95; Nb 1.25 -1.67 -2.72; O 1.25 0.20 -3.19", "formation_energy_eV": {"r²SCAN": 3.66, "HSE06": 3.72, "DD-PBE0": 4.32, "HISS": 4.69, "HSE06, relaxed": 3.78}, "of_which_the_images'_correction_in_r²SCAN_eV": 0.23, "a_lower_form_one_hop_away": {"hop": "the vacancy moves", "barrier_in_r²SCAN_eV": 1.02, "formation_energy_eV": {"r²SCAN": 3.08, "HSE06": 3.09, "DD-PBE0": 3.69, "HISS": 3.95, "HSE06, relaxed": 3.15}}}, {"charge": "+1", "starting_structures": "4, of which 4 gave electrons to the conduction band", "no_form": "r²SCAN found none here, and the hybrids weren't tried."}, {"charge": "0", "starting_structures": "28", "trapped_electrons": {"of_the_highest_filled_level": "In with 4 O has 22% (and gains 0.61 e), In with 5 O has 20% (and gains 0.57 e)", "closest_of_those_metals": "In–In at 2.96 Å, against 3.44 in the perfect film"}, "film's_change": {"furthest_move": "O by 1.24 Å", "move_over_0.5_Å": "2 O, 1 In and 1 Nb", "bonds_broken": "1 In–O and 1 Nb–O", "bonds_made": "2 In–O"}, "atoms_within_3.5_Å_xyz": "In -1.20 -1.59 0.12; In -1.59 1.34 -0.02; Nb 2.62 0.05 0.43; O -0.37 -1.74 -2.09; O 1.90 1.27 1.54; O 1.94 -1.56 1.22; O -1.62 1.11 -2.19; O 2.49 -1.21 -1.29; O -0.68 -2.26 2.10; O -0.04 0.31 3.19; O -0.62 3.35 -0.01; O 2.91 1.49 -0.97", "trapped_electrons'_Kohn–Sham_level_eV": {"r²SCAN": -1.1, "HSE06": -1.64, "DD-PBE0": -2.26, "HISS": -2.14}, "formation_energy_eV": {"r²SCAN": 4.24, "HSE06": 3.87, "DD-PBE0": 3.89, "HISS": 4.22}}], "level_(+2/0)_from_the_conduction_edge_eV": {"r²SCAN": 0.29, "HSE06": 0.07, "DD-PBE0": -0.22, "HISS": -0.23}, "that_level_with_the_lower_forms_one_hop_away_eV": {"r²SCAN": 0.58, "HSE06": 0.39, "DD-PBE0": 0.1, "HISS": 0.13}, "stable_charge_at_the_conduction_edge,_before_any_hop": {"r²SCAN": "+2", "HSE06": "+2", "DD-PBE0": "0", "HISS": "0"}, "those_methods_agree_on_it": false, "notes": ["At charge 0, relaxing in HSE06 led to another structure, with a move of 0.5 Å, so that has no value.", "In DD-PBE0 and HISS, the other charge is the stable one after that hop."], "note_on_the_runs": "A run of rough relaxations has up to four, with the time of all and the steps of the longest.", "run_times": ["rough r²SCAN relaxations of a search, in our DFT code, 42 runs (159 to 160 atoms): 91 to 1,452 s each on 4 vCPUs (AMD EPYC, Intel Xeon).", "relaxations with a learned potential, and not DFT, 2 runs (159 atoms): 7 to 11 s each on one shared H100.", "r²SCAN relaxation and single point, in our DFT code, 4 runs (159 to 160 atoms): 286 to 656 s each on 8 vCPUs (AMD EPYC, Intel Xeon).", "single points in HSE06, DD-PBE0, HISS, with the search for lower states, in our DFT code, 3 runs (159 to 160 atoms): 712 to 1,568 s each on 16 vCPUs (AMD EPYC, Intel Xeon).", "HSE06 relaxation and single point, in our DFT code, 3 runs (159 to 160 atoms): 509 to 554 s each on 16 vCPUs (AMD EPYC).", "the molecule O₂ in each method, in our DFT code (2 atoms): 290 s on 8 vCPUs (AMD EPYC).", "r²SCAN force constants by finite differences, in our DFT code (160 atoms): 666 s on 8 vCPUs (Intel Xeon).", "single points in r²SCAN, HSE06, DD-PBE0, HISS, with the search for lower states, in our DFT code (160 atoms): 2,456 s on 32 vCPUs (AMD EPYC).", "single points in HSE06, with the search for lower states, in our DFT code (160 atoms): 43 s on one H100."]}